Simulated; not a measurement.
{"formula": "PdCu4Ag", "space_group": "F-43m", "property": "Bader charges", "method": {"name": "r²SCAN, with Bader's analysis of the density", "program": "our DFT code", "known_error": "In our tests on over 100 crystals, our DFT code's and VASP's mean charges of an element differed by 0.01 e in the median, and by about 0.3 e at most, in perchlorates, where our DFT code's match a calculation with all the electrons."}, "notes": ["A Bader charge is not an oxidation state: in a salt it's usually smaller, and in an alloy it also counts how the atoms share the space.", "Our own script averages the atoms' charges, and gives any maximum of the density on a bond between two like atoms of a non-metal or metalloid to those atoms.", "Electrons between the atoms, as in an electride, count as an atom's unless the density has a maximum there."], "structure": {"cell": {"a": 6.796}, "sites": [["Pd", "4a", 0, 0, 0], ["Cu", "16e", 0.6251, 0.6251, 0.6251], ["Ag", "4c", 0.25, 0.25, 0.25]], "relaxed_in": "r²SCAN", "starting_structure": "a calculated one from the Alexandria database"}, "values": {"mean_charges_e": {"Pd": -0.24, "Cu": 0.05, "Ag": 0.06}, "mean_basin_volumes_Å3": {"Pd": 16.9, "Cu": 11.4, "Ag": 15.9}}, "ground_state": {"method": "r²SCAN", "program": "our DFT code", "energy_above_hull_meV_per_atom": 74, "magnetic_order": "none"}, "run_times": {"this_property": ["Our DFT code, r²SCAN single point with Bader charges (6 atoms, 10×10×10 k-mesh): 9 s on 4 vCPUs (AMD EPYC)."]}}